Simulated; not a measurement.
{"fragment": "Hf(CH3O)(MeCp)2(CH3)", "formula": "HfC14H20O", "abbreviations": {"MeCp": "methylcyclopentadienyl, C6H7"}, "face": "HfN(100)", "about": "Part of a network of reactions for the thermal atomic layer deposition of HfN on itself. The slab was cut from the crystal at rev-vdW-DF2's lattice (a = 4.529 Å), and is 6.9 Å thick, with its lowest 50% of atoms held and Hf and N outermost. In rev-vdW-DF2 it had the lowest surface energy of 6 endings with the film's own formula, of 6 low-index faces that aren't polar, each in its smallest cell. In rev-vdW-DF2's tests of this slab with Cl, CO and an adatom, a finer k-mesh than the energies' moved an energy of adsorption by up to 0.02 eV (1.1%), a wider cell (where the site was the same) by 0.01 eV (0.6%), and more held layers by 0.07 eV (3.0%), where the percentages are of those energies' mean size. Its low work function can bring the program's warning of density in the vacuum, but 7.5 Å more vacuum moved the energies of NH₃, NH₂ and Br by at most 0.001 eV (0.1% of their binding). Vibrations are taken on a rigid slab, so by the reduced mass the stretch of a bond to one of its N, other than H's, can be a quarter or more too low.", "method": "Plane-wave PAW DFT. rev-vdW-DF2 made the structures and vibrations, from starts that learned potentials proposed, and r²SCAN+rVV10, optB88-vdW and RPBE are single points on those structures. optB88-vdW is close kin to rev-vdW-DF2, so their agreement shows little, and RPBE has no dispersion, so it binds large fragments too weakly. A star marks what is adsorbed. Each fragment is alone in its cell on a clean face, where a film that grows is crowded and rough. Energies are electronic, with no zero-point energy unless they say so. The slab is Hf60N60, with its lowest 60 atoms held, in a cell of 1.54 nm² by 27.5 Å, with a dipole correction. Its k-mesh is 2×2 shifted for structures and 3×3 shifted for energies, which are extrapolated from a Gaussian smearing of 0.2 eV. Each energy had a search for lower electronic states. rev-vdW-DF2's also tested for a magnet, and the other methods have spin only where it found one. Free molecules and solids were relaxed in rev-vdW-DF2 too, in cells and meshes of their own, and each method has one cutoff for them and the slab. Atoms count as bonded within 1.22 times the sum of their covalent radii plus 0.1 Å, and hollows of different stacking aren't told apart. Wavenumbers are with the slab held still, so by the reduced mass the stretch of a bond to one of its atoms is too low, by up to about half where that atom is much the lighter.", "search": "The learned potential PET-MAD relaxed 112 starts, which were made by bringing the free molecule down onto the face, so a form that lies behind a barrier isn't among them. It then tried 96 changes to the lowest. Another learned potential relaxed 144 more starts. DFT relaxed 4 of the proposed structures.", "known_errors": ["Against 9 binding energies of H, O and small molecules on Ru, Rh and Ir, derived from measurements, the mean absolute error was 0.33 eV (29% of the mean size) in rev-vdW-DF2, 0.49 (43%) in r²SCAN+rVV10, 0.33 (29%) in optB88-vdW and 0.29 (25%) in RPBE. In rev-vdW-DF2, all of them were too strong. RPBE's error is mostly that of NH₃ and two alkanes, which it binds too weakly or not at all. In rev-vdW-DF2, 7 differences between them of over 0.2 eV (0.61 on average) were 25% off, and 100% had the right sign. So rev-vdW-DF2 missed our pass mark (0.2 eV and 25%, with differences under 50% off and 85% right in sign). Trends between faces are barely tested. No measured case had a halogen, a precursor or a large ligand, or was on Mo or a compound.", "In all 26 whole reactions that were checked against tabulated enthalpies (of metal halides, carbonyls and RuO₄), all four methods put the way from the gaseous precursor to the film too far uphill, by a mean 1.6 to 1.9 eV a molecule (47% to 57% of the mean size). Their spread doesn't show this error, and how it's shared among the steps is unknown.", "A random 75 early fragments were searched again, about three times as hard and from another seed. In rev-vdW-DF2 that found a state over 0.1 eV lower (3% of a mean formation energy) in 6 of them, by at most 0.8 eV. The larger ones among them had had about 50 to 65 starts on PET-MAD, where later ones have 112."], "adsorption_energy_eV": {"reaction": "Hf(CH3O)(MeCp)2(CH3)(g) → Hf(CH3O)(MeCp)2(CH3)*", "rev-vdW-DF2": -2.26, "r²SCAN+rVV10": -2.85, "optB88-vdW": -2.52, "RPBE": 0.3, "range": "3.15 eV, 159% of their mean size (0.59 eV without RPBE)", "signs": "differ, but only by RPBE's"}, "formation_energy_eV": {"reaction": "Hf(solid) + 14 CH4(g) + H2O(g) → Hf(CH3O)(MeCp)2(CH3)* + 19 H2(g)", "rev-vdW-DF2": 9.02, "r²SCAN+rVV10": 9.94, "optB88-vdW": 8.5, "RPBE": 13.98, "range": "5.48 eV, 53% of their mean size (1.44 eV without RPBE)", "signs": "agree"}, "desorption": {"about": "Whole, by detailed balance with an ideal gas, assuming that every collision sticks with no barrier, on 15 sites a nm². It may react sooner. The adsorbate's atoms vibrate harmonically on a rigid slab, with imaginary modes and those under 50 cm⁻¹ raised to that, which understates the entropy of what is loosely bound.", "°C": [200, 300, 400], "rev-vdW-DF2_zero_point_change_on_adsorbing_eV": -0.06, "free_energy_of_adsorption_at_10_Pa_eV": {"rev-vdW-DF2": [-0.75, -0.43, -0.12], "r²SCAN+rVV10": [-1.34, -1.02, -0.7], "optB88-vdW": [-1.01, -0.69, -0.37]}, "log10_rate_constant_per_s": {"rev-vdW-DF2": [-4.4, -0.2, 2.7], "r²SCAN+rVV10": [-10.6, -5.4, -1.7], "optB88-vdW": [-7.1, -2.5, 0.8], "range": [6.2, 5.2, 4.4]}, "unbound_at_this_structure_or_too_weakly_bound_for_a_rate_in": ["RPBE"]}, "in_rev-vdW-DF2": {"bonded": "Hf to 4 Hf and 1 N; C to 1 Hf (×3); H to 1 Hf; O to 1 Hf", "bonds_to_the_slab_Å": {"Hf1–N(s)": [2.25], "Hf1–Hf(s)": [3.19, 3.19, 3.3, 3.39], "C2–Hf(s)": [2.38], "C13–Hf(s)": [2.62], "C26–Hf(s)": [2.71], "H27–Hf(s)": [2.32], "O36–Hf(s)": [2.14]}, "own_bonds_Å": {"Hf1–C2": 2.48, "Hf1–H5": 2.31, "C6–C10": 1.5, "C10–C11": 1.41, "Hf1–C13": 2.79, "C11–C13": 1.44, "Hf1–C15": 2.45, "C13–C15": 1.47, "C10–C17": 1.4, "C15–C17": 1.43, "Hf1–C23": 2.66, "C19–C23": 1.5, "Hf1–C24": 2.54, "C23–C24": 1.41, "Hf1–C26": 2.45, "C24–C26": 1.43, "Hf1–C28": 2.52, "C26–C28": 1.43, "Hf1–C30": 2.6, "C23–C30": 1.43, "C28–C30": 1.41, "Hf1–O36": 2.18, "C32–O36": 1.42}, "bader_charge_e": -0.84, "bader_charges_e": {"Hf1": 1.93, "C2": -0.6, "C6": 0.03, "C10": -0.02, "C11": -0.11, "C13": -0.33, "C15": -0.25, "C17": -0.07, "C19": 0.04, "C23": -0.1, "C24": -0.13, "C26": -0.32, "C28": -0.15, "C30": -0.14, "C32": 0.5, "O36": -1.23}, "work_function_eV": {"clean": 2.87, "with_it": 2.73}, "d_band_centre_of_the_bonded_atoms_when_clean_eV": 1.44, "largest_move_of_a_slab_atom_Å": 0.16, "wavenumbers_cm-1": "47 52 59 73 74 87 101 109 114 116 123 127 138 162 171 180 196 215 220 220 245 269 302 310 323 326 334 342 345 385 418 457 567 590 595 598 601 624 628 674 701 719 771 780 812 833 836 853 903 920 934 959 961 974 996 1008 1016 1019 1032 1036 1048 1054 1125 1148 1176 1186 1212 1215 1230 1286 1330 1338 1348 1353 1361 1367 1369 1373 1394 1414 1430 1431 1438 1443 1446 1454 1488 1492 2866 2876 2911 2914 2928 2938 2942 2959 2962 2964 2969 2992 3002 3022 3027 3082 3095 3115 3124 3128", "poses_and_their_eV_above_it_on_the_structures_mesh": [["Hf to 4 Hf and 1 N; C to 1 Hf (×3); H to 1 Hf; O to 1 Hf", 0.0], ["Hf to 4 Hf and 1 N; C to 1 Hf (×3); O to 1 Hf", 0.02], ["C to 1 Hf; H to 1 Hf (×2); O to 1 Hf", 0.76], ["C to 1 Hf; H to 1 Hf (×2); O to 1 Hf", 0.78]], "structure_Å": "Hf1 0.00 0.00 2.31; C2 -2.34 0.82 2.36; H3 -2.62 1.86 2.59; H4 -3.27 0.25 2.17; H5 -2.03 0.40 3.34; C6 -4.53 -2.00 4.32; H7 -5.01 -1.09 3.92; H8 -4.62 -1.95 5.42; H9 -5.11 -2.86 3.97; C10 -3.10 -2.09 3.90; C11 -2.63 -2.72 2.72; H12 -3.21 -3.44 2.13; C13 -1.22 -2.50 2.58; H14 -0.54 -3.24 2.14; C15 -0.81 -1.77 3.79; H16 0.17 -1.92 4.25; C17 -1.99 -1.56 4.56; H18 -2.02 -1.05 5.53; C19 1.27 0.02 5.86; H20 0.41 -0.62 6.11; H21 2.16 -0.62 5.78; H22 1.43 0.70 6.71; C23 1.05 0.82 4.61; C24 1.96 1.04 3.56; H25 2.94 0.56 3.45; C26 1.40 1.98 2.64; H27 2.01 2.60 1.96; C28 0.12 2.36 3.16; H29 -0.56 3.08 2.70; C30 -0.10 1.62 4.34; H31 -1.00 1.66 4.95; C32 2.31 -2.30 3.00; H33 3.33 -2.50 2.64; H34 1.76 -3.26 3.04; H35 2.37 -1.89 4.02; O36 1.66 -1.40 2.12; Hf(s) -1.97 1.01 0.02; Hf(s) 1.16 1.81 -0.06; Hf(s) -1.24 -2.14 -0.01; Hf(s) 1.94 -1.34 0.00; N(s) -0.03 -0.18 0.07"}, "run_times": ["a search for a fragment's poses with the learned potential PET-MAD (156 atoms): 1,834 s on 16 vCPUs (AMD EPYC).", "relaxations with a learned potential, and not DFT (156 atoms): 51 s on one shared H100.", "rev-vdW-DF2 relaxation of a slab, 5 runs (120 to 156 atoms): 125 to 2,548 s each on 16 vCPUs (AMD EPYC, Intel Xeon).", "a run of the DFT code that needed more memory, 2 runs (120 to 156 atoms): 251 to 345 s each on 16 vCPUs (AMD EPYC).", "rev-vdW-DF2 single point on a slab, with a search for lower electronic states, 2 runs (120 to 156 atoms): 1,102 to 1,439 s each on 32 vCPUs (Intel Xeon).", "r²SCAN+rVV10 single point on a slab, with a search for lower electronic states, 2 runs (120 to 156 atoms): 994 to 1,089 s each on 16 vCPUs (Intel Xeon).", "optB88-vdW single point on a slab, with a search for lower electronic states, 2 runs (120 to 156 atoms): 323 to 443 s each on 16 vCPUs (Intel Xeon).", "RPBE single point on a slab, with a search for lower electronic states, 2 runs (120 to 156 atoms): 226 to 534 s each on 16 vCPUs (Intel Xeon).", "rev-vdW-DF2 single point on a slab, with a search for lower electronic states (120 atoms): 122 s on 16 vCPUs (AMD EPYC).", "rev-vdW-DF2 force constants of an adsorbate by finite differences in the DFT code, 6 runs (156 atoms): 1,979 to 4,998 s each on 16 vCPUs (AMD EPYC, Intel Xeon)."]}